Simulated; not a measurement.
{"formula": "AuBiAs2", "space_group": "C2/m", "property": "plasma frequency and Fermi velocity", "method": {"name": "r²SCAN", "program": "The DFT code and BoltzTraP2 26.3.1", "known_error": "In our tests on 28 metals, its plasma frequencies missed the measured ones by 13% in the median and were mostly too high, most of all in the magnets Fe and FeSn, at 1.7 and 2.6 times the measured."}, "notes": ["BoltzTraP2 interpolated the bands from 1662 irreducible k-points. The sums over the Fermi surface are at 300 K, without spin–orbit coupling. The plasma frequency is Drude's, unscreened. All electrons are taken to have one mean free path λ, which isn't calculated. Correlations that make electrons heavier are left out."], "values": {"plasma_frequency_eV": 6.18, "rms_fermi_velocity_1e5_m_per_s": 10.8, "resistivity_times_mean_free_path_1e-16_ohm_m2": 14.7, "lowest_plasma_frequency_eV": 5.5, "highest_plasma_frequency_eV": 7.29, "resistivity_times_mean_free_path_along_best_axis_1e-16_ohm_m2": 10.3, "resistivity_times_mean_free_path_along_worst_axis_1e-16_ohm_m2": 19.1}, "structure": {"cell": {"a": 11.811, "b": 3.605, "c": 4.837, "beta": 110.63}, "sites": [["Au", "2a", 0, 0, 0], ["Bi", "2d", 0, 0.5, 0.5], ["As", "4i", 0.2334, 0, 0.1545]], "relaxed_in": "r²SCAN", "starting_structure": "a calculated one from the Alexandria database"}, "ground_state": {"method": "r²SCAN", "program": "dft", "energy_above_hull_meV_per_atom": 33, "magnetic_order": "none"}, "notes_on_the_results": {"notes": ["The plasma frequency is 7.29 eV at 18° from the normal to the bc plane, 5.59 at 18° from c and 5.50 along b, with a root mean square of 6.18. On their own k-mesh, these sums have 0.30 states per eV and atom at the Fermi level.", "The resistivity times λ is 10.3 × 10⁻¹⁶ Ω m² at 18° from the normal to the bc plane, 18.1 at 18° from c and 19.1 along b, with a harmonic mean of 14.7."]}, "run_times": {"this_property": ["r²SCAN single point with band energies, 3 runs (4 atoms, 480 k-points): from 17 s (bands at 221 k-points) to 22 s (bands at 320 k-points) on 4 vCPUs (AMD EPYC), summing to 59 s.", "r²SCAN single point with band energies, 2 runs (4 atoms, 480 k-points): 9 s (bands at 668 k-points) and 15 s (bands at 1,662 k-points) on 16 vCPUs (AMD EPYC).", "BoltzTraP2, band interpolation and Boltzmann transport, 3 runs (4 atoms, 2 bands): from 7 s (221 irreducible k-points) to 14 s (1,662 irreducible k-points) on 4 vCPUs (AMD EPYC), summing to 28 s.", "Together these used 12 vCPU-minutes."]}}